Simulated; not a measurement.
{"formula": "LaNiO2", "space_group": "P4/mmm", "property": "the elastic constants, and the bulk, shear and Young's moduli", "method": {"name": "small strains, starting from the crystal as relaxed in optB86b-vdW", "program": "VASP 6.6.1", "run_in": "optB86b-vdW", "as_run": ["VASP strained the relaxed crystal, in optB86b-vdW."], "in_general": "The cell is strained slightly along each independent direction, its atoms are relaxed, and the elastic constants are read from the stresses, in the ground state's own method and magnetic order. The moduli are Hill's means for a dense polycrystal at 0 K. They say how a perfect crystal gives at first, and nothing of when it yields or breaks. Our DFT code, VASP or ABINIT gives the forces and stresses, and our own scripts fit the constants to them. Outside our DFT code they also relax the atoms, and they correct VASP's stress for its cutoff.", "caveats": ["The ground state's runs didn't search the filling of the open d or f shell, so a state of lower energy, perhaps with a gap, may have been missed."]}, "notes": ["VASP strained the relaxed crystal, in optB86b-vdW."], "values": {"bulk_modulus_in_GPa": null, "shear_modulus_in_GPa": null, "Young's_modulus_in_GPa": null}, "structure": {"cell": {"a": 3.933, "c": 3.355}, "sites": [["La", "1a", 0, 0, 0], ["Ni", "1d", 0.5, 0.5, 0.5], ["O", "2e", 0, 0.5, 0.5]], "relaxed_in": "optB86b-vdW", "starting_structure": "a calculated one from the Materials Project"}, "notes_on_the_results": {"notes": ["Stiffness: no result. A strained cell's calculation didn't finish."]}, "run_times": {"this_calculation": ["The learned potential PET-OMat, finite-difference Hessian to precondition DFT's relaxation (8 atoms): 1 s on 4 vCPUs (AMD EPYC).", "VASP, optB86b-vdW relaxation in a fixed cell for the elastic constants, unfinished (8 atoms, 13×13×13 k-mesh, spin-polarised): 6.0 h on 16 vCPUs (AMD EPYC).", "Together these used 96 vCPU-hours."]}}